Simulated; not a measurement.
{"formula": "BaScPuO6", "space_group": "P-31c", "property": "relaxed structure and formation energy", "method": {"name": "r²SCAN+U (U = 1 eV on Pu)", "program": "dft", "known_error": "On 18 oxides and halides of Np and Pu in our tests, each left out of the fit of its elements' energies, it missed measured formation enthalpies by 0.04 eV per atom on average, but, partly against estimated enthalpies, it put some halides 0.05 to 0.27 too low."}, "notes": ["A learned potential took the relaxation's first steps, and DFT finished it. No distortion of lower symmetry was looked for, except any that an order of spins or orbitals brings, so the crystal may be unstable against one.", "The values with spin–orbit coupling rest on a further run, with no atom moved and the spins started along c. All the others leave it out.", "The hull is built from a list of measured and predicted phases of these elements, in the same method. Most of those were relaxed by a learned potential and then loosely by DFT, which in a few left the potential's cell as it was.", "The energies of the metals with a U, and of O₂, F₂ and Cl₂, each have a shift that is fitted to measured formation enthalpies.", "The density takes Pu's mass number as 244.", "The formation energy is relative to bcc Ba, hcp Sc (ferromagnetic in r²SCAN, unlike the real metal; the moments lower that metal by about 40 meV per Sc atom), Pu's fitted energy and O₂'s fitted energy.", "Our list of phases has no other structure of this formula, so none was compared.", "The moments on plutonium are the spins alone, without the orbital moment, which opposes the spin and is usually as large or larger. The real moments on plutonium, and their order, may be quite different, or they may vanish.", "Plutonium has no stable isotope, so this crystal is radioactive.", "The formation energy isn't corrected for spin–orbit coupling.", "In our tests on NpO₂ and PuO₂, the gap in r²SCAN+U was 0.9 to 1.4 eV too narrow (against the measured gaps in McCleskey et al., J. Appl. Phys. 113, 013515, 2013).", "With spin–orbit coupling a gap in r²SCAN+U is usually too narrow, so it needn't be nearer the real one than the gap without.", "r²SCAN+U can choose the wrong magnetic order, or give one to a crystal that really has none."], "caution": "Some of these results are doubtful; see the notes after them.", "values": {"formation_energy_eV_per_atom": -3.017, "energy_above_hull_meV_per_atom": 76, "band_gap_eV": 2.13, "gap_is_direct": false, "least_direct_gap_eV": 2.14, "density_g_per_cm3": 5.8, "volume_Å3_per_atom": 16.61, "magnetic_order": "ferromagnetic", "kind_of_order_is_decided_in_this_method": false, "net_moment_μB_per_formula_unit": 1.0, "band_gap_with_spin_orbit_eV": 1.75, "dimensions_of_bonding": 3, "is_polar": false, "nearest_neighbours_Å": {"Pu–O": 2.0, "Sc–O": 2.11, "Ba–O": 2.7}, "neighbours": {"Ba": "6 O at 2.70 Å [BaO₆ octahedron, angles 84 to 96°]", "Sc": "6 O at 2.11 Å [ScO₆ octahedron, angles 75 to 95°]", "Pu": "6 O at 2.00 Å [PuO₆ octahedron, angles 80 to 95°]", "O": "1 Pu at 2.00 Å, 1 Sc at 2.11 Å and 1 Ba at 2.70 Å"}, "shortest_distances_of_other_pairs_Å": {"Sc–Pu": 3.2}, "lowest_mixture_of_other_formulas": [{"formula": "BaPuO4", "space_group": "Pbcm", "share_of_atoms": 0.667, "formation_energy_eV_per_atom": -2.996, "structure_is_by_analogy": true}, {"formula": "Sc2O3", "space_group": "Ia-3", "share_of_atoms": 0.278, "formation_energy_eV_per_atom": -3.946, "structure_is_from": "the Materials Project"}, {"formula": "O2", "share_of_atoms": 0.056}], "energy_above_that_mixture_meV_per_atom": 76}, "structure": {"cell": {"a": 5.538, "c": 11.261}, "sites": [["Ba", "2b", 0, 0, 0], ["Sc", "2c", "1/3", "2/3", 0.25], ["Pu", "2d", "2/3", "1/3", 0.25], ["O", "12i", 0.015, 0.3843, 0.6526]], "relaxed_in": "r²SCAN+U (U = 1 eV on Pu)", "before_relaxation": {"source": "a calculated one from the Alexandria database", "space_group": "P-31c", "cell": {"a": 5.586, "c": 11.395}, "sites": [["Ba", "2b", 0, 0, 0], ["Sc", "2c", "1/3", "2/3", 0.25], ["Pu", "2d", "2/3", "1/3", 0.25], ["O", "12i", 0.015, 0.3849, 0.6528]]}}, "notes_on_the_results": {"notes": ["The lowest orders that were compared lie within 1 meV per magnetic atom of each other, so in this method the crystal would order only below about 10 K, if at all, unless other pairs of spins couple more strongly.", "Through its 6 O, Ba shares corners with 6 Sc and 6 Pu. Through its 6 O, Sc shares edges with 3 Pu, and corners with 6 Ba. Through its 6 O, Pu shares edges with 3 Sc, and corners with 6 Ba.", "The magnetic order is undecided, since the lowest states are too close to rank with confidence.", "The gap depends on the order: in r²SCAN+U and on the same k-points, another state, with opposed spins and no net moment, has a gap that is 0.06 eV wider.", "Occupations of the f shells' natural orbitals, out of 1 for each spin, with U = 1 eV on Pu: Pu, majority 0.99, 0.52, 0.51 × 2, 0.22 × 2, 0.21 and minority 0.38, 0.35 × 2, 0.19 × 3, 0.02. These 5f orbitals are found without spin–orbit coupling, which would mix them, so the real states are combinations of them.", "The electrons with a U may settle in several states, and this is the lowest that a search found in this cell.", "The band gap is indirect, from Γ to M. Both edges of the gap belong to the majority spin. The least direct gap within one spin lies at Γ."]}, "run_times": {"relaxation_and_ground_state": ["The learned potential PET-OMat, first guess at the structure, which DFT may not use (18 atoms): 10 s on 4 vCPUs (AMD EPYC).", "r²SCAN+U single point, 6 runs (18 atoms, 32 k-points): from 16 s (light settings) to 65 s (spin-polarised) on 4 vCPUs (Intel Xeon), summing to 3.6 min.", "r²SCAN+U single point, 7 runs (spin-polarised): from 17 s (36 atoms, 16 k-points, light settings) to 44 s (18 atoms, 196 k-points) on 16 vCPUs, summing to 3.3 min.", "r²SCAN+U search for the lowest filling of the orbitals, 2 runs (18 atoms, 12 k-points, spin-polarised, light settings): 23 s to 3.3 min each on 4 vCPUs (Intel Xeon).", "r²SCAN+U relaxation (18 atoms, 32 k-points, spin-polarised, 5 steps): 41 s on 16 vCPUs (Intel Xeon).", "r²SCAN+U single point with band energies, 2 runs (18 atoms, 196 k-points, spin-polarised): 27 s (bands at 9 k-points) and 35 s (bands at 36 k-points) on 16 vCPUs (Intel Xeon).", "r²SCAN+U single point with band energies (18 atoms, 32 k-points, bands at 10 k-points, spin-polarised): 44 s on 4 vCPUs (Intel Xeon).", "r²SCAN+U+SOC single point with band energies, 2 runs (18 atoms, 32 k-points): 83 s (bands at 10 k-points) and 5.3 min (with a search for the band edges over many further k-points) on 16 vCPUs (Intel Xeon).", "Together these used 3.7 vCPU-hours."]}}